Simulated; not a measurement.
{"material": "amorphous Si₆₀B₃₂Al₈ oxynitride with 50% N", "family": "silicate glasses and oxynitrides", "design": {"base": "Si", "second": "Al", "second_percent": 8, "third": "B", "third_percent": 32, "fourth": null, "fourth_percent": 0, "nitrogen": 50}, "nominal_atomic_percent": {"Al": 3.28, "B": 13.11, "N": 29.51, "O": 29.51, "Si": 24.59}, "method": "One cell of this glass, which learned potentials quenched from the melt and DFT then relaxed. One cell's values scatter about the glass's. Springs kept the hot anions from pairing. So fast a quench leaves more disorder than a real glass has, and the composition may really crystallise or unmix. VASP then calculated the cells in r²SCAN+rVV10 at one k-point, without spin. A learned potential proposes how the ions follow a strain or a field, and directions in which it slides are pinned. That can leave one cell's modulus a fifth too high. The moduli are Voigt's averages, an upper bound. Neighbours are counted within 1.32 times the cation's usual distance to its three nearest anions, and their means are over the cations. The mean bond length averages each kind of bond's median. The formation energy is from the elements' crystals and molecules, with no correction. The electrons' responses are plain r²SCAN's. The spectrum is of independent electrons on a finer mesh, with the empty bands raised by HSE06's shift. Tauc's line is fitted where α is 30,000 to 200,000 per cm, and no gap is given where it ends well below the cells' lowest transitions. The index is at 633 nm, from ε∞ in a finite field, with that spectrum's dispersion.", "check_against_measurements": {"summary": "Against measurements on dense films and bulk glasses of oxides and oxynitrides, this method's mean error, and its root-mean-square error in a change, were: density 1% low and 5% (45 cases); Young's modulus 18% low and 21% (29 cases); index 1% high and 3% (34 cases); dielectric constant κ 3% low and 37% (76 cases); Tauc gap 13% low and 23% (31 cases, and 1 with no value). Over amorphous materials of all sorts, they were 1% high and 2% for 50 bond lengths, and 1% high and 13% for 53 coordination numbers. No formation energy or thermal conductivity was compared.", "properties": {"density": {"bar": "met", "least_change_taken_as_resolved": "12%"}, "Young's modulus": {"bar": "missed, with an error in a change of 21% (23% among films), against a bar of 11% and 64% for predicting no change", "least_change_taken_as_resolved": "26%"}, "refractive index": {"bar": "missed, with an error in a change of 4.1% among films, against a bar of 3.5% and 19% for predicting no change", "least_change_taken_as_resolved": "7%"}, "dielectric constant κ": {"bar": "missed, with an error in a change of 37% (45% among films), against a bar of 15% and 90% for predicting no change", "least_change_taken_as_resolved": "57%"}, "Tauc gap": {"bar": "missed, with an error in a change of 23%, against a bar of 9% and 39% for predicting no change", "least_change_taken_as_resolved": "26%"}, "mean bond length": {"bar": "missed, with an error in a change of 2.7% among films, against a bar of 2% and 22% for predicting no change", "least_change_taken_as_resolved": "4%"}, "mean coordination number": {"bar": "missed, with an error in a change of 13% (15% among films), against a bar of 10% and 69% for predicting no change", "least_change_taken_as_resolved": "17%"}}}, "caution": "Some of these results are doubtful; see the notes after them.", "atoms_in_the_cell": {"Al": 4, "B": 13, "N": 29, "O": 30, "Si": 24}, "density_g_per_cm3": 2.491, "youngs_modulus_gpa": 110.004, "mean_coordination": 3.683, "mean_bond_length_angstrom": 1.638, "formation_energy_ev_per_atom": -1.858, "bulk_modulus_gpa": 77.35, "shear_modulus_gpa": 43.55, "failures": [], "structure_from_the_learned_potential": {"cubic_cell_side_angstrom": 10.655, "positions_angstrom": {"Al": [[1.466, 1.096, 2.16], [2.832, 5.111, 3.825], [7.468, 3.011, 2.658], [0.109, 8.122, 4.557]], "B": [[3.772, 6.317, 6.084], [5.802, 7.851, 6.403], [1.191, 6.352, 0.481], [8.559, 9.466, 3.933], [0.791, 3.606, 8.007], [8.697, 1.235, 4.499], [1.124, 10.396, 10.448], [1.136, 1.095, 8.323], [1.968, 4.668, 6.116], [1.396, 7.266, 2.554], [6.612, 7.547, 0.33], [1.094, 3.059, 4.727], [4.854, 3.742, 2.278]], "N": [[8.858, 8.253, 4.322], [4.194, 5.901, 4.733], [1.964, 7.357, 1.17], [0.849, 9.518, 5.404], [0.726, 0.168, 7.405], [6.443, 8.706, 10.34], [2.438, 5.984, 6.493], [5.023, 10.414, 8.517], [0.314, 3.741, 9.372], [3.149, 3.366, 10.129], [1.233, 0.962, 9.742], [6.0, 4.298, 2.972], [4.867, 6.867, 6.958], [8.558, 4.562, 2.468], [5.106, 0.139, 0.837], [0.038, 6.56, 10.328], [0.779, 4.477, 6.949], [6.818, 6.516, 3.732], [0.717, 7.875, 7.884], [8.448, 0.087, 3.503], [6.25, 4.537, 5.978], [3.578, 4.303, 2.311], [7.58, 1.687, 1.399], [5.853, 2.06, 9.705], [3.08, 0.98, 3.117], [2.268, 3.819, 5.012], [6.901, 6.324, 0.787], [7.131, 7.225, 6.294], [8.335, 2.568, 4.193]], "O": [[8.518, 4.653, 10.119], [1.878, 10.281, 1.003], [5.476, 9.151, 6.18], [1.571, 2.607, 1.11], [1.586, 2.396, 7.992], [6.906, 5.785, 8.527], [1.481, 5.057, 0.787], [9.372, 0.814, 5.625], [3.751, 9.069, 2.283], [0.078, 3.694, 4.047], [4.848, 2.521, 5.054], [10.369, 0.95, 1.952], [2.944, 9.124, 7.322], [5.13, 2.617, 1.55], [9.822, 5.921, 8.091], [4.613, 3.442, 7.779], [0.029, 6.8, 5.63], [3.633, 8.837, 10.314], [1.605, 6.213, 3.333], [0.629, 8.305, 2.913], [0.517, 9.285, 10.068], [5.316, 0.255, 3.685], [8.925, 8.44, 9.28], [3.815, 0.451, 5.971], [5.571, 4.506, 10.201], [8.792, 5.383, 5.008], [8.608, 9.985, 0.751], [1.029, 1.684, 4.961], [6.414, 1.759, 7.062], [7.615, 0.144, 9.018]], "Si": [[9.989, 5.163, 9.517], [8.038, 6.859, 4.902], [6.285, 0.964, 8.479], [8.004, 9.541, 9.973], [2.753, 8.781, 1.036], [5.533, 3.045, 6.448], [9.18, 4.12, 4.044], [4.701, 3.334, 9.413], [4.327, 10.599, 2.412], [4.282, 9.926, 6.99], [0.307, 0.437, 5.75], [5.72, 5.317, 4.437], [6.042, 1.585, 0.688], [10.51, 7.969, 9.318], [2.612, 3.953, 1.031], [1.541, 2.639, 9.981], [4.148, 1.128, 4.525], [6.307, 5.903, 7.043], [7.016, 5.206, 10.0], [4.959, 9.728, 10.114], [1.331, 9.215, 7.035], [0.586, 6.277, 7.042], [7.218, 5.566, 2.393], [8.805, 0.557, 1.83]]}}, "structure_relaxed_by_dft": {"cubic_cell_side_angstrom": 10.644, "positions_angstrom": {"Al": [[1.462, 1.082, 2.176], [2.832, 5.138, 3.828], [7.473, 3.026, 2.655], [0.109, 8.113, 4.54]], "B": [[3.773, 6.305, 6.095], [5.808, 7.841, 6.402], [1.169, 6.328, 0.501], [8.536, 9.467, 3.924], [0.791, 3.597, 7.982], [8.698, 1.249, 4.499], [1.124, 10.381, 10.44], [1.162, 1.09, 8.307], [1.964, 4.664, 6.101], [1.386, 7.281, 2.554], [6.586, 7.548, 0.334], [1.112, 3.064, 4.697], [4.84, 3.749, 2.266]], "N": [[8.855, 8.256, 4.309], [4.204, 5.897, 4.74], [1.961, 7.331, 1.172], [0.864, 9.503, 5.383], [0.749, 0.175, 7.382], [6.414, 8.7, 10.321], [2.435, 5.98, 6.5], [5.004, 10.407, 8.501], [0.313, 3.726, 9.35], [3.138, 3.402, 10.12], [1.264, 0.951, 9.723], [6.0, 4.301, 2.948], [4.876, 6.848, 6.959], [8.564, 4.565, 2.461], [5.087, 0.136, 0.834], [0.032, 6.54, 10.317], [0.773, 4.463, 6.922], [6.827, 6.517, 3.738], [0.698, 7.865, 7.874], [8.428, 0.101, 3.502], [6.262, 4.531, 5.972], [3.565, 4.316, 2.32], [7.56, 1.697, 1.405], [5.828, 2.059, 9.696], [3.075, 0.96, 3.122], [2.274, 3.826, 4.995], [6.917, 6.329, 0.781], [7.144, 7.21, 6.298], [8.345, 2.58, 4.189]], "O": [[8.506, 4.626, 10.109], [1.873, 10.265, 1.014], [5.465, 9.133, 6.16], [1.587, 2.578, 1.117], [1.621, 2.401, 7.992], [6.895, 5.787, 8.536], [1.429, 5.031, 0.839], [9.381, 0.815, 5.616], [3.741, 9.04, 2.279], [0.108, 3.692, 3.987], [4.848, 2.52, 5.041], [10.356, 0.944, 1.945], [2.943, 9.089, 7.301], [5.08, 2.615, 1.539], [9.802, 5.894, 8.079], [4.623, 3.462, 7.773], [0.011, 6.803, 5.624], [3.612, 8.813, 10.29], [1.608, 6.264, 3.384], [0.585, 8.312, 2.875], [0.506, 9.274, 10.061], [5.317, 0.238, 3.681], [8.897, 8.411, 9.29], [3.811, 0.454, 5.969], [5.57, 4.499, 10.219], [8.799, 5.371, 4.999], [8.581, 9.966, 0.766], [1.033, 1.682, 4.916], [6.411, 1.762, 7.055], [7.594, 0.15, 9.031]], "Si": [[9.97, 5.143, 9.509], [8.054, 6.856, 4.91], [6.269, 0.968, 8.471], [7.977, 9.523, 9.973], [2.74, 8.762, 1.03], [5.533, 3.047, 6.438], [9.198, 4.119, 4.023], [4.694, 3.342, 9.411], [4.319, 10.574, 2.409], [4.278, 9.909, 6.98], [0.329, 0.438, 5.729], [5.731, 5.308, 4.431], [6.019, 1.59, 0.693], [10.489, 7.958, 9.315], [2.594, 3.951, 1.044], [1.55, 2.631, 9.961], [4.144, 1.121, 4.517], [6.318, 5.893, 7.045], [7.01, 5.208, 10.008], [4.933, 9.716, 10.097], [1.331, 9.199, 7.022], [0.574, 6.269, 7.036], [7.233, 5.577, 2.395], [8.784, 0.562, 1.829]]}}, "notes_on_the_results": {"known_limit": "Over the 6 cells of amorphous Si₆₀B₃₂Al₈ oxynitride with 50% N, 11 of the 79 B atoms have only two neighbours. The learned potential's fast quench often leaves such atoms, so boron's coordination here, and the properties that depend on it, needn't be a real glass's. "}, "run_times": ["melt and quench on the learned potential PET-MAD-S 1.6 (with VASP's single points, to correct its pressure), 6 runs (100 atoms): 7,061 to 8,335 s each on 4 vCPUs (AMD EPYC).", "r²SCAN+rVV10 relaxation in VASP, 6 runs (100 atoms): 189 to 403 s each on 16 vCPUs (AMD EPYC, Intel Xeon).", "r²SCAN response to a field in VASP, 3 runs (100 atoms): 613 to 1,052 s each on 16 vCPUs (AMD EPYC, Intel Xeon).", "r²SCAN+rVV10 force constants in VASP, 3 runs (100 atoms): 433 to 782 s each on 16 vCPUs (AMD EPYC, Intel Xeon).", "r²SCAN+rVV10 elastic constants in VASP, 5 runs (100 atoms): 484 to 852 s each on 16 vCPUs (AMD EPYC).", "HSE06 levels in VASP, 4 runs (100 atoms): 88 to 829 s each on 16 vCPUs (AMD EPYC, Intel Xeon).", "r²SCAN optical spectrum in VASP, 4 runs (100 atoms): 343 to 610 s each on 16 vCPUs (AMD EPYC).", "r²SCAN response to a field in VASP, with no result: 75 s on 16 vCPUs (AMD EPYC).", "r²SCAN response to a field in VASP (again, by damped steps, as the Born charges had missed their sum rule) (100 atoms): 1,534 s on 16 vCPUs (AMD EPYC).", "r²SCAN+rVV10 elastic constants in VASP, with no result: 1,385 s on 16 vCPUs (Intel Xeon)."]}